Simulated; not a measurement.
{"formula": "PbEuBr4", "space_group": "R-3m", "property": "band gap", "method": {"name": "HSE06, without phonons or spin–orbit coupling", "program": "our DFT code", "known_error": "In our tests on three rock-salt chalcogenides of divalent europium, HSE06's gap was 1 to 1.5 eV narrower than the measured one, and we have no test on its other compounds."}, "notes": ["With divalent europium this gap depends on the code: VASP's is usually about 0.3 eV narrower than our DFT code's.", "Spin–orbit coupling, which is left out, may narrow this gap.", "In our tests on 186 insulators with lead, it took 0.3 eV off the gap in the median, and up to 1.4.", "HSE06 with spin–orbit coupling isn't set up here for magnets.", "Coordinates of k are in the reciprocal axes of the conventional cell.", "The remaining notes are on the crystal's structure and ground state.", "r²SCAN can make the volume of a compound of divalent Eu 5% too small."], "caution": "The crystal's structure or ground state is in some doubt; see the notes after the results.", "values": {"band_gap_eV": 1.83, "gap_type": "direct", "valence_top_at": "Γ", "conduction_bottom_at": "Γ", "least_direct_gap_eV": 1.83, "band_gap_with_spin_orbit_eV": null}, "structure": {"cell": {"a": 4.434, "c": 74.494}, "sites": [["Pb", "3a", 0, 0, 0], ["Pb", "3b", 0, 0, 0.5], ["Eu", "6c", 0, 0, 0.0835], ["Br", "6c", 0, 0, 0.1888], ["Br", "6c", 0, 0, 0.2712], ["Br", "6c", 0, 0, 0.3555], ["Br", "6c", 0, 0, 0.4382]], "relaxed_in": "r²SCAN+rVV10", "starting_structure": "a calculated one, made by putting other elements into a structure from the Materials Project or the Crystallography Open Database and relaxing it with the learned potential PET-OMat"}, "ground_state": {"method": "r²SCAN+rVV10", "program": "our DFT code", "energy_above_hull_meV_per_atom": 52, "band_gap_eV": 0.0, "band_gap_with_spin_orbit_eV": 0.0, "magnetic_order": "ferromagnetic", "kind_of_order_is_decided_in_this_method": false}, "notes_on_the_results": {"notes": ["Both edges belong to the majority spin.", "The valence bands are as high at the zone-boundary point k = (0, 0, 1.5), to within 0.01 eV.", "The structure was relaxed as a metal's, since r²SCAN+rVV10 leaves it no gap.", "The remaining notes are on the crystal's structure and ground state.", "The magnetic order is undecided, since the lowest states are too close to rank with confidence.", "r²SCAN puts europium's filled 4f states too high, which often closes a gap, and then makes its magnetic order unreliable. In that functional the crystal's electrons nearly fill whole bands, so the real one may well be a semiconductor.", "Spin–orbit coupling takes the ground state's density of states at the Fermi level from 0.12 to 0.97 per eV per atom. So large a change may come from a sharp peak, and is then unreliable.", "r²SCAN+rVV10 can choose the wrong magnetic order in a metal."]}, "run_times": {"this_property": ["Our DFT code, HSE06 single point with band energies (12 atoms, 49 k-points, bands at 4 k-points, spin-polarised): 1.8 min on 16 vCPUs (Intel Xeon)."]}}